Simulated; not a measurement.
{"formula": "NdCuW2O8", "space_group": "P-1", "property": "surface energy and band edges", "of": {"face": "(0 0 1)", "termination": "half a plane of Cu, with O at 0.13 Å beneath it as cut"}, "method": {"name": "r²SCAN on a slab, with HSE06 for the band edges that are marked so", "program": "our DFT code", "known_error": "In our tests on ten faces, ionisation energies were on average 0.4 eV off in HSE06 and 0.8 in r²SCAN, and up to 1.1 and 1.7 too low (MgO), and seven faces' affinities 0.3 and 0.4 eV off on average, and up to 0.9 and 1.2; the surface energy is untested."}, "notes": ["The cut leaves half of one plane on each side, and a face that ends in a whole plane can have very different values.", "The cut breaks 14.2 W–O (2.10 to 2.26 Å) and 3.6 Cu–O (1.83 Å) bonds per nm², besides 3.6 Cu–O (2.63 Å) contacts, for the two new faces together.", "The band edges leave out the 4f levels of Nd, which may really lie in the gap and set the ionisation energy or the affinity.", "The slab is bare and stoichiometric. A learned potential (PET-OMat) chose its cut and starting positions, from which r²SCAN relaxed it, with its middle held. A reconstruction may have been missed.", "The values leave out spin–orbit coupling.", "The remaining notes are on the crystal's structure and ground state.", "Nd is calculated as trivalent, with its 4f electrons held in the core, so their moment and levels are left out. Its PAW file is pslibrary's, regenerated with an added f projector that was set by agreement with VASP.", "r²SCAN binds monovalent Cu in oxides too weakly against divalent Cu and the metal, by about 0.1 eV for each Cu atom in our test against measurement. So it makes Cu₂O unstable against CuO and Cu, though the real one is stable.", "r²SCAN puts Cu's and Ag's filled d levels too high, so such a compound's gap is typically 0.8 to 1.5 eV too narrow, and can close.", "The ground state's values with spin–orbit coupling are our DFT code's without it, plus the changes that VASP finds in r²SCAN, since our DFT code can't add it with our PAW files that hold 4f electrons in the core."], "caution": "Some of these results are doubtful; see the notes after them.", "structure": {"cell": {"a": 4.984, "b": 6.048, "c": 6.256, "alpha": 109.22, "beta": 92.51, "gamma": 111.18}, "sites": [["Nd", "1a", 0, 0, 0], ["Cu", "1f", 0.5, 0, 0.5], ["W", "2i", 0.2435, 0.4772, 0.6652], ["O", "2i", 0.0266, 0.6879, 0.66], ["O", "2i", 0.0126, 0.2579, 0.7756], ["O", "2i", 0.4641, 0.2976, 0.5224], ["O", "2i", 0.5068, 0.2759, 0.0836]], "relaxed_in": "r²SCAN", "starting_structure": "a calculated one from the Materials Project", "slab": {"atoms": 72, "thickness_A": 17.4, "surface_cell": {"a": 6.3, "b": 9.12, "gamma": 78.2}}}, "values": {"surface_energy_J_per_m2": 0.61, "ionisation_energy_eV": 6.23, "electron_affinity_eV": 4.77, "ionisation_energy_hse06_eV": 7.01, "electron_affinity_hse06_eV": 4.48, "gap_at_face_eV": 1.45, "tensile_surface_stress_averaged_over_directions_N_per_m": -0.4, "outer_atoms_move_out_from_slab_middle_A": {"Cu": -0.54}}, "ground_state": {"method": "r²SCAN", "program": "our DFT code", "energy_above_hull_meV_per_atom": 35, "magnetic_order_without_4f_moments": "none"}, "notes_on_the_results": {"notes": ["Relaxing forms new Cu–O bonds of 1.86 Å in place of severed ones.", "It moves O atoms by up to 1.4 Å, so the values are of a face that has rearranged, and may no longer end as it was cut.", "The surface stress isn't converged with thickness: a thinner slab gives -0.1 N/m."]}, "run_times": {"this_property": ["The learned potential PET-OMat, first guess at the structure, which DFT may not use (12 atoms): 14 s on 4 vCPUs (AMD EPYC).", "The learned potential PET-OMat, screening and relaxations of candidate slabs, 3 runs (at most 128 atoms): from 2.7 min (1 face) to 9.2 min (13 faces) on 16 vCPUs, summing to 15 min.", "Our DFT code, r²SCAN relaxation in a fixed cell, 7 runs (cell with vacuum): from 31 s (48 atoms, 6 k-points, 8 steps) to 66 s (72 atoms, 9 k-points, 10 steps) on 16 vCPUs, summing to 4.8 min.", "Our DFT code, r²SCAN single point, 11 runs: from 7 s (48 atoms, 4 k-points, cell with vacuum) to 45 s (48 atoms, 12 k-points, cell with vacuum) on 16 vCPUs, summing to 4.0 min.", "Our DFT code, r²SCAN single point, 2 runs (12 atoms, 96 k-points): 10 to 17 s each on 4 vCPUs (Intel Xeon).", "Our DFT code, r²SCAN single point with band energies, 3 runs (72 atoms, 12 k-points, cell with vacuum): from 47 s to 72 s (both of those: bands at 20 k-points) on 16 vCPUs, summing to 3.1 min.", "Our DFT code, r²SCAN single point with band energies, 2 runs (12 atoms, bands at 1 k-point): 8 s (48 k-points) and 12 s (120 k-points) on 4 vCPUs (AMD EPYC).", "Our DFT code, HSE06 single point with band energies (12 atoms, 120 k-points, bands at 3 k-points): 2.2 min on 16 vCPUs (AMD EPYC).", "Our DFT code, HSE06 single point, 3 runs (48 atoms, 4 k-points, cell with vacuum): 17 to 21 min each on 16 vCPUs (AMD EPYC), summing to 58 min.", "Together these used 23 vCPU-hours.", "These runs were for 4 cuts of its faces together."]}}